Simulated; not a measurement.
{"formula": "BiV5O10", "space_group": "C2/m", "property": "effective masses", "method": {"name": "r²SCAN+U without spin–orbit coupling or phonons, as the bare bands' conductivity masses, averaged over each edge's carriers at 300 K", "program": "The DFT code and BoltzTraP2 26.3.1"}, "notes": ["A carrier's mass is the harmonic mean over directions.", "The distance to the next band is the least at one k-point, among the states within 0.1 eV of the edge.", "A density-of-states mass is that of one band with both spins which would hold as many carriers.", "The moments are held in their order, which a real crystal may have lost at 300 K. Another order, even of nearly the same energy, can halve or double a heavy mass.", "The calculated cell is nearly 5 copies of a smaller one. That folds the bands, so the next band can be the same one, brought from another wavevector.", "These masses can depend strongly on the U, and with the same U two codes differed by a quarter in one of our tests. Real carriers in such a crystal may hop as small polarons, which are left out.", "The remaining notes are on the crystal's structure and ground state.", "The crystal's structure is within 0.1 Å of space group I4/m.", "In our tests on oxides, the gap in r²SCAN with a U missed measured ones by 0.5 eV on average, and was about as often too wide as too narrow.", "r²SCAN+U can choose the wrong magnetic order, or give one to a crystal that really has none."], "caution": "Some of these results are doubtful; see the notes after them.", "values": {"electron_mass_mₑ": 3.2, "electron_masses_by_direction_mₑ": {"at 3° from the normal to the bc plane": 1.8, "at 3° from c": 3.4, "along b": 15}, "electron_density_of_states_mass_mₑ": 2.0, "effective_density_of_conduction_states_at_300_K_per_cm3": 7.3e+19, "distance_to_the_next_conduction_band_of_its_spin_eV": 0.04, "distance_to_the_conduction_bottom_of_the_other_spin_eV": 1.03, "hole_mass_mₑ": 6.0, "hole_masses_by_direction_mₑ": {"at 6° from the normal to the bc plane": 3.4, "at 6° from c": 8.1, "along b": 12}, "hole_density_of_states_mass_mₑ": 3.7, "effective_density_of_valence_states_at_300_K_per_cm3": 1.8e+20, "distance_to_the_next_valence_band_of_its_spin_eV": 0.0, "distance_to_the_valence_top_of_the_other_spin_eV": 0.22}, "structure": {"cell": {"a": 13.909, "b": 15.087, "c": 9.811, "beta": 134.84}, "sites": [["Bi", "4g", 0, 0.1112, 0], ["Bi", "4g", 0, 0.3184, 0], ["V", "4i", 0.1472, 0, 0.4769], ["V", "4i", 0.3303, 0, 0.1828], ["V", "8j", 0.1413, 0.4029, 0.4687], ["V", "8j", 0.1439, 0.2007, 0.4719], ["V", "8j", 0.1679, 0.0978, 0.8106], ["V", "8j", 0.1699, 0.2971, 0.81], ["O", "4i", 0.0444, 0, 0.7197], ["O", "4i", 0.2938, 0, 0.9534], ["O", "4i", 0.3339, 0, 0.3805], ["O", "4i", 0.3439, 0, 0.6406], ["O", "8j", 0.04, 0.3966, 0.7034], ["O", "8j", 0.0468, 0.2004, 0.7156], ["O", "8j", 0.1521, 0.3029, 0.3445], ["O", "8j", 0.1549, 0.1037, 0.3475], ["O", "8j", 0.1572, 0.1004, 0.6201], ["O", "8j", 0.1638, 0.3004, 0.6233], ["O", "8j", 0.1962, 0.1043, 0.0456], ["O", "8j", 0.1959, 0.3014, 0.0427]], "relaxed_in": "r²SCAN+U (U = 1 eV on V)", "starting_structure": "a calculated one from the Materials Project"}, "ground_state": {"method": "r²SCAN+U", "program": "dft", "energy_above_hull_meV_per_atom": 7, "magnetic_order": "ferromagnetic", "kind_of_order_is_decided_in_this_method": false}, "notes_on_the_results": {"notes": ["The gap of these bands, 0.21 eV, is well under HSE06's, 0.95, but HSE06 can overstate the gaps of such compounds, so either may be the nearer.", "The real crystal may be a metal, without these band edges.", "The remaining notes are on the crystal's structure and ground state.", "The crystal's relaxation began in space group P-1 with 64 atoms in the primitive cell, and ended within 0.03 Å of the higher symmetry of space group C2/m.", "The magnetic order is undecided, since the lowest states are too close to rank with confidence.", "The gap depends on the order: in r²SCAN+U and on the same k-points, another state, with opposed spins and no net moment, has a gap that is 0.17 eV wider.", "The ground state's band edges weren't searched for again with spin–orbit coupling, so its gap with that may be too wide."], "on_the_method": {"known_error": "We have no test on magnets or on bands as narrow as its electrons' and holes', whose masses depend strongly on the functional and the U, and whose real carriers often hop as small polarons."}}, "run_times": {"this_property": ["r²SCAN+U single point with band energies, 8 runs (64 atoms, 4×4×4 k-mesh, spin-polarised): from 2.5 min (bands at 42 k-points) to 17 min (bands at 160 k-points) on 16 vCPUs, summing to 50 min.", "BoltzTraP2, band interpolation and Boltzmann transport (64 atoms, 23 bands, 481 irreducible k-points): 11 s on 4 vCPUs (AMD EPYC).", "Together these used 13 vCPU-hours."]}}